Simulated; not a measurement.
{"formula": "C6H4Br2", "space_group": "P2_1/c", "property": "phonon spectrum", "method": {"name": "harmonic phonons by finite displacements in r²SCAN+rVV10", "program": "The DFT code for the forces and phonopy 4.13 for the interpolation, with our own scripts for the force constants and sums", "known_error": "In our tests of r²SCAN on insulators without moments, the highest optical frequency at Γ, without any longitudinal shift, was typically 1.3% from the measured one (91 crystals) and the entropy at 298 K 1.2% (62), with nine in ten within about 6 and 4%, but one soft polar mode was 30% too low."}, "notes": ["The force constants are from frozen waves at 8 distinct wavevectors, on a superlattice that is at least 7 Å across.", "The LO–TO splitting is from Born charges and ε∞ found by perturbation theory with r²SCAN.", "The sums over the modes are given whether or not the crystal survives to each temperature, and leave out anharmonicity and thermal expansion.", "The low modes, which move whole molecules or free atoms against one another, weren't tested against measurement.", "An instability between the calculated wavevectors could be missed, as could a weak one to a uniform strain.", "The Debye temperature is that of a Debye spectrum with the same mean frequency, and can lie far from the usual one, which rests on the sound waves.", "The dispersion's lines are in the reciprocal axes of the conventional cell, and run from Γ up to the wave that doubles the primitive cell. A point with * is interpolated, which is least sure for the lowest branches, and can make a real mode imaginary. At ζ = 0 the longitudinal modes have their shift for that direction. On a superlattice under 10 Å across, a low mode with * can be off by half or more, as one was in our test of HfVGe.", "Wavevectors q are in the reciprocal axes of the conventional cell.", "The remaining notes are on the crystal's structure and ground state.", "In a crystal of molecules, the gap in r²SCAN+rVV10 was typically 35 to 45% narrower than by G₀W₀ in our tests."], "caution": "Some of these results are doubtful; see the notes after them.", "structure": {"cell": {"a": 3.932, "b": 5.664, "c": 14.445, "beta": 98.88}, "sites": [["C", "4e", 0.0022, 0.0695, 0.0929], ["C", "4e", 0.1514, 0.6415, 0.5717], ["C", "4e", 0.1512, 0.7131, 0.4798], ["H", "4e", 0.003, 0.1232, 0.1649], ["H", "4e", 0.2689, 0.622, 0.9638], ["Br", "4e", 0.3626, 0.6616, 0.1708]], "relaxed_in": "r²SCAN+rVV10", "starting_structure": "a measured one from the Crystallography Open Database"}, "values": {"has_imaginary_modes": null, "highest_frequency_cm-1": 3191, "optical_frequencies_at_gamma_cm-1": [25, 31, 36, 46, 52, 52, 56, 107, 110, 111, 115, 181, 182, 213, 214, 287, 290, 313, 315, 415, 415, 426, 426, 478, 481, 632, 633, 700, 701, 717, 720, 819, 823, 824, 824, 957, 959, 973, 974, 1013, 1013, 1077, 1077, 1078, 1079, 1120, 1122, 1193, 1195, 1312, 1313, 1345, 1345, 1402, 1402, 1487, 1489, 1581, 1582, 1602, 1603, 3178, 3179, 3181, 3182, 3189, 3189, 3190, 3191], "frequencies_at_zone_boundary_cm-1": {"q = (0, 0, 1/2)": [13, 13, 21, 21, 34, 34, 43, 43, 55, 55, 107, 107, 114, 114, 182, 182, 213, 213, 288, 288, 314, 314, 415, 415, 427, 427, 480, 480, 633, 633, 701, 701, 718, 718, 821, 821, 825, 825, 958, 958, 974, 974, 1015, 1015, 1077, 1077, 1080, 1080, 1121, 1121, 1194, 1194, 1313, 1313, 1345, 1345, 1402, 1402, 1490, 1490, 1581, 1581, 1602, 1602, 3179, 3179, 3181, 3181, 3189, 3189, 3191, 3191], "q = (0, 1/2, 0)": [33, 33, 38, 38, 45, 45, 50, 50, 68, 68, 91, 91, 111, 111, 173, 173, 213, 213, 284, 284, 314, 314, 420, 420, 429, 429, 480, 480, 629, 629, 700, 700, 719, 719, 822, 822, 825, 825, 956, 956, 974, 974, 1010, 1010, 1078, 1078, 1083, 1083, 1126, 1126, 1194, 1194, 1308, 1308, 1346, 1346, 1404, 1404, 1489, 1489, 1587, 1587, 1602, 1602, 3179, 3179, 3180, 3180, 3190, 3190, 3190, 3190], "q = (0, 1/2, 1/2)": [33, 33, 38, 38, 46, 46, 47, 47, 68, 68, 92, 92, 110, 110, 173, 173, 213, 213, 284, 284, 314, 314, 420, 420, 429, 429, 480, 480, 629, 629, 700, 700, 720, 720, 823, 823, 825, 825, 956, 956, 974, 974, 1010, 1010, 1079, 1079, 1083, 1083, 1126, 1126, 1195, 1195, 1308, 1308, 1346, 1346, 1404, 1404, 1489, 1489, 1587, 1587, 1602, 1602, 3179, 3179, 3180, 3180, 3190, 3190, 3190, 3190], "q = (1/2, 0, 1/2)": [35, 35, 47, 47, 48, 48, 68, 68, 75, 75, 119, 119, 126, 126, 177, 177, 214, 214, 286, 286, 314, 314, 416, 416, 427, 427, 482, 482, 629, 629, 701, 701, 715, 715, 824, 824, 835, 835, 962, 962, 974, 974, 1007, 1007, 1072, 1072, 1082, 1082, 1125, 1125, 1191, 1191, 1308, 1308, 1346, 1346, 1404, 1404, 1490, 1490, 1584, 1584, 1601, 1601, 3178, 3178, 3181, 3181, 3189, 3189, 3191, 3191], "q = (1/2, 0, 0)": [37, 41, 42, 43, 49, 52, 66, 67, 75, 77, 118, 121, 125, 127, 175, 178, 213, 215, 286, 286, 314, 314, 416, 416, 427, 427, 482, 483, 629, 629, 701, 701, 714, 716, 822, 826, 831, 838, 962, 962, 973, 974, 1005, 1010, 1071, 1072, 1082, 1082, 1124, 1126, 1189, 1193, 1308, 1308, 1346, 1346, 1404, 1404, 1489, 1491, 1582, 1585, 1601, 1601, 3178, 3178, 3181, 3181, 3189, 3189, 3191, 3191], "q = (1/2, 1/2, 0)": [42, 42, 49, 49, 51, 51, 64, 64, 76, 76, 99, 99, 133, 133, 179, 179, 214, 214, 281, 281, 314, 314, 422, 422, 426, 426, 484, 484, 630, 630, 700, 700, 717, 717, 826, 826, 827, 827, 956, 956, 978, 978, 1009, 1009, 1074, 1074, 1079, 1079, 1119, 1119, 1195, 1195, 1312, 1312, 1347, 1347, 1403, 1403, 1487, 1487, 1582, 1582, 1602, 1602, 3179, 3179, 3180, 3180, 3190, 3190, 3190, 3190], "q = (1/2, 1/2, 1/2)": [43, 43, 48, 48, 53, 53, 62, 62, 76, 76, 99, 99, 133, 133, 179, 179, 214, 214, 281, 281, 314, 314, 422, 422, 426, 426, 484, 484, 630, 630, 700, 700, 717, 717, 826, 826, 827, 827, 956, 956, 978, 978, 1010, 1010, 1074, 1074, 1079, 1079, 1119, 1119, 1195, 1195, 1312, 1312, 1347, 1347, 1403, 1403, 1487, 1487, 1582, 1582, 1602, 1602, 3179, 3179, 3180, 3180, 3190, 3190, 3190, 3190]}, "dispersion_cm-1": {"(ζ, 0, 0)": {"ζ = 0": [0, 0, 0, 25, 31, 35, 46, 52, 52, 56, 107, 110, 111, 115, 181, 182, 213, 214, 287, 290, 313, 315, 415, 415, 426, 427, 481, 482, 632, 633, 700, 701, 717, 720, 819, 824, 824, 830, 957, 959, 973, 974, 1013, 1015, 1077, 1077, 1079, 1080, 1120, 1122, 1193, 1195, 1312, 1313, 1345, 1345, 1402, 1402, 1489, 1489, 1581, 1582, 1602, 1603, 3178, 3179, 3181, 3182, 3189, 3189, 3190, 3191], "ζ = 1/4*": [27, 27, 34, 43, 47, 49, 53, 54, 62, 63, 110, 111, 123, 123, 178, 180, 214, 214, 286, 288, 313, 314, 416, 416, 426, 427, 482, 482, 631, 631, 701, 701, 715, 718, 821, 826, 830, 832, 960, 960, 973, 974, 1008, 1012, 1074, 1074, 1080, 1081, 1122, 1124, 1191, 1194, 1310, 1310, 1345, 1346, 1403, 1403, 1489, 1490, 1581, 1584, 1601, 1602, 3178, 3179, 3181, 3182, 3189, 3189, 3191, 3191], "ζ = 1/2": [37, 41, 42, 43, 49, 52, 66, 67, 75, 77, 118, 121, 125, 127, 175, 178, 213, 215, 286, 286, 314, 314, 416, 416, 427, 427, 482, 483, 629, 629, 701, 701, 714, 716, 822, 826, 831, 838, 962, 962, 973, 974, 1005, 1010, 1071, 1072, 1082, 1082, 1124, 1126, 1189, 1193, 1308, 1308, 1346, 1346, 1404, 1404, 1489, 1491, 1582, 1585, 1601, 1601, 3178, 3178, 3181, 3181, 3189, 3189, 3191, 3191]}, "(0, ζ, 0)": {"ζ = 0": [0, 0, 0, 25, 31, 36, 46, 52, 52, 56, 107, 110, 111, 115, 181, 182, 213, 214, 287, 290, 313, 315, 415, 415, 426, 427, 478, 482, 632, 633, 700, 701, 717, 720, 821, 823, 824, 824, 957, 959, 973, 974, 1013, 1015, 1077, 1077, 1078, 1081, 1121, 1122, 1193, 1195, 1312, 1313, 1345, 1345, 1402, 1403, 1487, 1490, 1581, 1582, 1602, 1603, 3178, 3179, 3181, 3182, 3189, 3189, 3190, 3191], "ζ = 1/4*": [18, 26, 35, 35, 36, 39, 43, 47, 59, 64, 97, 103, 112, 113, 177, 179, 213, 214, 285, 287, 313, 315, 418, 418, 427, 428, 479, 482, 631, 631, 700, 701, 718, 720, 821, 823, 824, 825, 956, 958, 974, 974, 1011, 1012, 1078, 1078, 1081, 1082, 1122, 1124, 1194, 1195, 1310, 1311, 1345, 1345, 1403, 1403, 1488, 1490, 1584, 1585, 1602, 1602, 3179, 3179, 3181, 3181, 3189, 3189, 3190, 3191], "ζ = 1/2": [33, 33, 38, 38, 45, 45, 50, 50, 68, 68, 91, 91, 111, 111, 173, 173, 213, 213, 284, 284, 314, 314, 420, 420, 429, 429, 480, 480, 629, 629, 700, 700, 719, 719, 822, 822, 825, 825, 956, 956, 974, 974, 1010, 1010, 1078, 1078, 1083, 1083, 1126, 1126, 1194, 1194, 1308, 1308, 1346, 1346, 1404, 1404, 1489, 1489, 1587, 1587, 1602, 1602, 3179, 3179, 3180, 3180, 3190, 3190, 3190, 3190]}, "(0, 0, ζ)": {"ζ = 0": [0, 0, 0, 25, 32, 35, 46, 52, 52, 56, 107, 110, 111, 115, 181, 183, 213, 214, 287, 290, 313, 315, 415, 415, 426, 428, 478, 481, 632, 633, 700, 701, 717, 720, 819, 823, 824, 824, 957, 959, 973, 974, 1013, 1017, 1077, 1077, 1079, 1080, 1120, 1122, 1193, 1195, 1312, 1313, 1345, 1345, 1402, 1403, 1489, 1490, 1581, 1582, 1602, 1603, 3178, 3179, 3181, 3182, 3189, 3189, 3190, 3191], "ζ = 1/4*": [7, 10, 18, 22, 29, 38, 45, 47, 53, 56, 107, 108, 113, 115, 181, 182, 213, 214, 287, 289, 313, 315, 415, 415, 427, 427, 479, 480, 632, 633, 700, 701, 717, 719, 820, 822, 824, 824, 957, 959, 973, 974, 1014, 1016, 1077, 1077, 1079, 1080, 1121, 1122, 1193, 1194, 1312, 1313, 1345, 1345, 1402, 1403, 1490, 1490, 1581, 1582, 1602, 1603, 3179, 3179, 3181, 3182, 3189, 3189, 3191, 3191], "ζ = 1/2": [13, 13, 21, 21, 34, 34, 43, 43, 55, 55, 107, 107, 114, 114, 182, 182, 213, 213, 288, 288, 314, 314, 415, 415, 427, 427, 480, 480, 633, 633, 701, 701, 718, 718, 821, 821, 825, 825, 958, 958, 974, 974, 1015, 1015, 1077, 1077, 1080, 1080, 1121, 1121, 1194, 1194, 1313, 1313, 1345, 1345, 1402, 1402, 1490, 1490, 1581, 1581, 1602, 1602, 3179, 3179, 3181, 3181, 3189, 3189, 3191, 3191]}}, "density_of_states": {"bin_width_cm-1": 200, "percent_of_modes": [22, 8, 8, 8, 11, 14, 6, 8, 3, 0, 0, 0, 0, 0, 0, 11]}, "mean_frequency_cm-1": 983, "mean_frequency_by_element_cm-1": {"C": 827, "H": 1650, "Br": 115}, "debye_temperature_of_the_mean_frequency_K": 1885, "widest_gap_cm-1": 1575, "branch_groups": [{"branches": 10, "range_cm-1": [0, 77], "kinetic_energy_percent": {"Br": 80, "C": 18}}, {"branches": 4, "range_cm-1": [90, 133], "kinetic_energy_percent": {"C": 77, "H": 12, "Br": 12}}, {"branches": 2, "range_cm-1": [173, 183], "kinetic_energy_percent": {"C": 67, "Br": 30}}, {"branches": 2, "range_cm-1": [213, 215], "kinetic_energy_percent": {"Br": 97}}, {"branches": 2, "range_cm-1": [281, 290], "kinetic_energy_percent": {"C": 90}}, {"branches": 2, "range_cm-1": [313, 315], "kinetic_energy_percent": {"C": 76, "H": 16}}, {"branches": 4, "range_cm-1": [415, 429], "kinetic_energy_percent": {"C": 68, "H": 16, "Br": 16}}, {"branches": 2, "range_cm-1": [478, 484], "kinetic_energy_percent": {"C": 74, "H": 26}}, {"branches": 2, "range_cm-1": [629, 633], "kinetic_energy_percent": {"C": 94}}, {"branches": 2, "range_cm-1": [700, 701], "kinetic_energy_percent": {"C": 84, "H": 16}}, {"branches": 2, "range_cm-1": [714, 720], "kinetic_energy_percent": {"C": 92}}, {"branches": 4, "range_cm-1": [819, 838], "kinetic_energy_percent": {"H": 74, "C": 26}}, {"branches": 2, "range_cm-1": [956, 962], "kinetic_energy_percent": {"H": 77, "C": 23}}, {"branches": 2, "range_cm-1": [973, 978], "kinetic_energy_percent": {"H": 73, "C": 27}}, {"branches": 2, "range_cm-1": [1005, 1018], "kinetic_energy_percent": {"C": 92}}, {"branches": 4, "range_cm-1": [1071, 1083], "kinetic_energy_percent": {"C": 72, "H": 28}}, {"branches": 2, "range_cm-1": [1119, 1126], "kinetic_energy_percent": {"H": 73, "C": 27}}, {"branches": 2, "range_cm-1": [1189, 1195], "kinetic_energy_percent": {"H": 88, "C": 12}}, {"branches": 2, "range_cm-1": [1308, 1313], "kinetic_energy_percent": {"H": 79, "C": 21}}, {"branches": 2, "range_cm-1": [1345, 1347], "kinetic_energy_percent": {"C": 100}}, {"branches": 2, "range_cm-1": [1402, 1404], "kinetic_energy_percent": {"C": 70, "H": 30}}, {"branches": 2, "range_cm-1": [1487, 1491], "kinetic_energy_percent": {"C": 57, "H": 43}}, {"branches": 2, "range_cm-1": [1581, 1587], "kinetic_energy_percent": {"C": 90}}, {"branches": 2, "range_cm-1": [1601, 1603], "kinetic_energy_percent": {"C": 94}}, {"branches": 4, "range_cm-1": [3178, 3182], "kinetic_energy_percent": {"H": 92}}, {"branches": 4, "range_cm-1": [3189, 3191], "kinetic_energy_percent": {"H": 91}}], "zero_point_energy_meV_per_atom": 182.7, "vibrational_free_energy_meV_per_atom": {"50 K": 182, "100 K": 180, "200 K": 170, "298 K": 157, "600 K": 94, "1000 K": -29}, "vibrational_entropy_J_per_K_mol_atoms": {"50 K": 3.1, "100 K": 6.3, "200 K": 11.1, "298 K": 15.0, "600 K": 24.7, "1000 K": 34.2}, "isochoric_heat_capacity_J_per_K_mol_atoms": {"50 K": 3.7, "100 K": 5.7, "200 K": 8.5, "298 K": 11.0, "600 K": 16.7, "1000 K": 20.3}, "isochoric_specific_heat_at_298_K_J_per_g_K": 0.56, "mean_on_site_force_constant_N_per_m": {"C": 734, "H": 228, "Br": 129}, "rms_displacement_along_one_axis_at_298_K_Å": null, "rms_displacement_along_one_axis_at_0_K_Å": null, "rms_displacement_by_axis_at_298_K_Å": null}, "ground_state": {"method": "r²SCAN+rVV10", "program": "dft", "energy_above_hull_meV_per_atom": 175, "magnetic_order": "none"}, "notes_on_the_results": {"notes": ["The mode of 13 cm⁻¹ at q = (0, 0, 1/2) is within the calculation's noise of zero, and so might be imaginary.", "The optical frequencies at Γ are without the shift of the longitudinal modes, which takes none above the highest.", "The zone's boundary is listed only where a wave doubles the cell. The softest mode there has 73% of its kinetic energy on Br and 25% on C, and moves the atoms mostly along a.", "A mode at Γ or on the zone's boundary is too soft, beside the calculation's noise, to be sure of its frequency or that it's real, so the displacements are unsettled and may be far off, and the sums at 50 to 200 K are less sure than the rest."]}, "run_times": {"this_property": ["r²SCAN+rVV10 single point, 164 runs: from 5 s (24 atoms, 48 k-points) to 27 s (48 atoms, 24 k-points) on 16 vCPUs, summing to 40 min.", "r²SCAN DFPT permittivity and Born charges with their ground state (24 atoms, 30 k-points, further k-points of its own for the field's response): 22 s on 16 vCPUs (Intel Xeon).", "phonopy, phonon spectrum and thermal properties from given force constants (24 atoms): 19 s on 4 vCPUs (Intel Xeon).", "phonopy, phonon density of states from given force constants (24 atoms): 5 s on 4 vCPUs (Intel Xeon).", "phonopy, phonon dispersion from given force constants (24 atoms): 2 s on 4 vCPUs (Intel Xeon).", "Together these used 11 vCPU-hours."]}}